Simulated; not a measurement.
{"title": "Co-reactant's ligand exchange, on β-Si₃N₄(0001) with 6.0 NH₂ and 6.0 NH per nm²: first ZrCp(NMe₂)₃ binds at N–H and loses NMe₂ as HNMe₂; and in this step NH₃ replaces the grafted group's NMe₂ with NH₂, releasing HNMe₂", "sort": "co-reactant's ligand exchange", "process": "Steps of this sort occur in a co-reactant's half-cycle of atomic layer deposition. These molecules and this surface are one of many combinations that were calculated for comparison, and need not be a working process.", "equation": "N–Zr(C₅H₅)(NMe₂)₂* + NH₃ → N–Zr(C₅H₅)(NH₂)(NMe₂)* + HNMe₂", "notation": "A star marks what is bound to the surface. The atoms before a grafted atom count the surface's hydrogens that its ligands have taken, and it may be bonded to more. Cp is cyclopentadienyl and NMe₂ is dimethylamido.", "surface": "β-Si₃N₄(0001) with 6.0 NH₂ and 6.0 NH per nm², carrying the product of N–H* + ZrCp(NMe₂)₃ → N–Zr(C₅H₅)(NMe₂)₂* + HNMe₂. Its Zr atom is bonded to one NH of the face's own", "molecules": ["ZrCp(NMe₂)₃, (cyclopentadienyl)tris(dimethylamido)zirconium", "NH₃, ammonia", "HNMe₂, dimethylamine"], "series": [{"series": "on several surfaces: first ZrCp(NMe₂)₃ binds at X–H and loses NMe₂ as HNMe₂; and in this step NH₃ replaces the grafted group's NMe₂ with NH₂, releasing HNMe₂", "what_changes": "the surface", "here": "β-Si₃N₄(0001) with 6.0 NH₂ and 6.0 NH per nm²"}, {"series": "on β-Si₃N₄(0001) with 6.0 NH₂ and 6.0 NH per nm²: first M(C₅H₅)(NMe₂)₃ binds at N–H and loses NMe₂ as HNMe₂; and in this step NH₃ replaces the grafted group's NMe₂ with NH₂, releasing HNMe₂", "what_changes": "the central atom M", "here": "Zr"}, {"series": "on β-Si₃N₄(0001) with 6.0 NH₂ and 6.0 NH per nm²: first a precursor of Zr binds at N–H and loses NMe₂ as HNMe₂; and in this step NH₃ replaces the grafted group's NMe₂ with NH₂, releasing HNMe₂", "what_changes": "the rest of the precursor", "here": "ZrCp(NMe₂)₃"}, {"series": "on β-Si₃N₄(0001) with 6.0 NH₂ and 6.0 NH per nm²: first ZrCp(NMe₂)₃ binds at N–H and loses NMe₂ as HNMe₂; and in this step HY replaces the grafted group's NMe₂ with Y, releasing HNMe₂", "what_changes": "the molecule HY", "here": "NH₃"}, {"series": "on β-Si₃N₄(0001) with 6.0 NH₂ and 6.0 NH per nm²: first ZrCp(NMe₂)₃ binds at N–H and loses NMe₂ as HNMe₂; and in this step NH₃ replaces the grafted group's NMe₂ with NH₂, releasing HNMe₂, with or without a helper, whose own adsorption counts in energies from the gas", "what_changes": "the helping molecule", "here": "none"}, {"series": "on β-Si₃N₄(0001) with 6.0 NH₂ and 6.0 NH per nm²: NH₃ replaces one NMe₂ of grafted ZrCp(NMe₂)₃ after another", "what_changes": "the number of ligands already replaced", "here": 0}], "method": {"slab": "The slab was cut from the bulk crystal, with five atomic planes. Its lowest layers are held at the bulk's places, and their cut bonds are capped with H. Its top was annealed with the learned potential PET-MAD-S 1.6, and r²SCAN+rVV10 then chose among several forms. The cell has r²SCAN+rVV10's own lattice constants. The crystal's own narrow channels run straight through the slab, to its held back. For this record DFT relaxed all but the 60 held atoms of the slab's 187 (ZrSi₄₅C₉H₆₁N₇₁), in a periodic cell of 13.16 by 13.16 Å at 120° (1.50 nm²) that is 27.5 Å high.", "dft": "Plane-wave PAW DFT in our DFT code, with a cutoff of 510 eV (around which the plane waves fade out), the Γ point alone, Gaussian smearing of 0.01 eV and a dipole correction. Each gas is one molecule in a box, at the same cutoff. Structures were converged on r²SCAN+rVV10's own forces, to 0.03 eV/Å unless a doubt says otherwise, by our optimiser, in which a learned potential only chooses the next point. Each energy is then a single point with a search for lower electronic states, magnetic ones included. The values in HSE06-D3(BJ), rev-vdW-DF2, RPBE and ωB97M-V are such single points on r²SCAN+rVV10's structures, and not those methods' own minima or saddles. RPBE has no dispersion term, so can put a state that dispersion binds, as it does a large adsorbed molecule, far too high.", "search": "Paths were searched with the potential PET-MAD (PET-MAD-S 1.6, learned from r²SCAN without spin), with D3(BJ) added. From 8 choices of reacting atoms it relaxed 236 poses with the bonds half made, tried to climb from 33 of them to saddles, and drove the bonds from 20 other starts, and found 43 paths, repeats included. The choices were of these sorts: at the grafted Zr, with the molecule's hydrogen going straight to the NMe₂; at the grafted Zr, with the molecule's proton passed on by an NH₂ bonded to one Si; at the grafted Zr, with the molecule's proton passed on by an NH bonded to one Si and one Zr; at the grafted Zr, with the molecule's proton passed on by an NH bonded to two Si. A second learned potential made 151 further searches for saddles and relaxed 200 poses of the adsorbed gas. 8 of the lowest paths were then tried in DFT. The record gives one that runs downhill from the gas if there is one, and otherwise the lowest, preferring those without side reactions. Each saddle has a negative curvature in DFT, and was followed down on both sides. A lower path, or another reaction altogether, may exist. Any barrier between the gas and the path's start wasn't searched for in DFT.", "clusters": "A value “on a cluster” is the slab's in ωB97M-V, plus the named method's less ωB97M-V's on C8H20N4Zr, which is cut from each structure around the reacting atoms, with H on its 2 cut bonds. A gas is its own cluster. Those runs are our DFT code's, all-electron and scalar-relativistic, with the functionals in x2c-TZVPPall with added diffuse functions, and with no counterpoise correction. CCSD(T) is on restricted Hartree–Fock orbitals, with a frozen core and frozen natural orbitals, in x2c-TZVPPall, and MP2 adds the step to x2c-QZVPPall with diffuse functions, without extrapolating. Whatever the cluster leaves out, such as most of a molecule's binding by dispersion, stays the hybrid's. As a test of the cut, the change from r²SCAN+rVV10 to ωB97M-V in the barrier differs by 0.01 eV between cluster and slab, or 1% of that value.", "zero_point_terms": "They are harmonic, from the vibrations of 14 atoms at and around the reacting bonds, with all the others held. Each is for r²SCAN+rVV10's own states, and needn't suit a method whose value is between others.", "warnings": "The optimiser's points go through the program's interface for dynamics, which can warn of a trajectory's energy whenever the search jumps to an unrelated structure. A real change of electronic state at a given structure shows against its single point, and is then listed as a doubt."}, "known_errors": ["This sort of step missed our check against measurements. Against 4 measured apparent activation energies, of silanes with silica's OH and of water with Al–CH₃, with zero-point terms added, r²SCAN+rVV10 was off by 0.27 eV on average (31% of their mean size), and too low in 2. On the same structures the error was 0.26 eV (30%) in HSE06-D3(BJ), 0.28 eV (33%) in rev-vdW-DF2, 0.48 eV (56%) in RPBE. Of 5 differences over 0.3 eV between those cases, r²SCAN+rVV10 had the right sign in 3, and was off by 0.45 eV (55%) on average. One reference was measured in supercritical CO₂, and one is our slope through two measured rates. No barrier of a metal precursor, or on a nitride, was checked. As a rough test of energies, one molecule's ligand exchanges in r²SCAN+rVV10 released this share of a whole cycle's measured heat, which includes the film's condensation: 72% for Al₂O₃.", "In 97 random steps of this kind, searched with one potential, a second search with twice the tries found a path more than 0.1 eV lower, or one with no barrier, in 16, where barriers averaged 0.9 eV. Three slower ones hadn't ended, and neither search can find a mechanism that wasn't among its routes.", "On our structures, mostly of non-metals, VASP's single points repeated 133 of r²SCAN+rVV10's barriers to 0.008 eV on average (1% of their mean size), and 159 reaction energies to 0.012 eV (1%). A finer k-mesh moved such values by under 0.01 eV on average (under 1%), and by 0.17 eV at most.", "Energies are electronic ones, extrapolated to no smearing, with no zero-point, thermal or entropy terms and no spin–orbit coupling. They hold for this slab and coverage, and the slab's size wasn't varied for this case."], "reacting_bonds": {"site_and_mechanism": "at the grafted Zr, with the molecule's hydrogen going straight to the NMe₂", "bonds_to_form": ["H189–N171", "Zr159–N188"], "bonds_to_break": ["N188–H189"], "bonds_free_to_break_or_stay": ["Zr159–N171"]}, "outcome": "One saddle was found on the path.", "values": [{"quantity": "barrier", "definition": "The energy of the saddle less that of the adsorbed complex. The path itself starts 0.06 eV above the latter, and no barrier between those two was calculated.", "eV": {"r²SCAN+rVV10": 0.75, "CCSD(T) on a cluster": 0.83, "HSE06-D3(BJ)": 0.77, "rev-vdW-DF2": 0.71, "RPBE": 0.68, "ωB97M-V": 0.85}, "agreement": "The slab's 4 methods with dispersion span 0.14 eV, or 19% of r²SCAN+rVV10's value.", "zero_point_term_to_add_eV": {"r²SCAN+rVV10": -0.15}}, {"quantity": "saddle's energy from the gas", "definition": "The energy of the saddle less that of the reactants apart. It's negative where the saddle lies below the gas's level.", "eV": {"r²SCAN+rVV10": 0.34, "CCSD(T) on a cluster": 0.47, "HSE06-D3(BJ)": 0.45, "rev-vdW-DF2": 0.42, "RPBE": 0.98, "ωB97M-V": 0.46}, "agreement": "The slab's 4 methods with dispersion agree on the sign, and span 0.12 eV, or 35% of r²SCAN+rVV10's value. RPBE, without dispersion, has the same sign as r²SCAN+rVV10.", "zero_point_term_to_add_eV": {"r²SCAN+rVV10": -0.02}}, {"quantity": "reverse barrier", "definition": "The energy of the saddle less that of the path's end.", "eV": {"r²SCAN+rVV10": 0.34, "CCSD(T) on a cluster": 0.46, "HSE06-D3(BJ)": 0.35, "rev-vdW-DF2": 0.31, "RPBE": 0.37, "ωB97M-V": 0.48}, "agreement": "The slab's 4 methods with dispersion span 0.17 eV, or 50% of r²SCAN+rVV10's value.", "zero_point_term_to_add_eV": {"r²SCAN+rVV10": -0.14}}, {"quantity": "largest rise", "definition": "Each method's own largest rise from one state to a later one, between the reactants and the products, among the states that it calculated. In r²SCAN+rVV10 it's from the adsorbed complex to the saddle.", "eV": {"r²SCAN+rVV10": 0.75, "CCSD(T) on a cluster": 0.83, "HSE06-D3(BJ)": 0.77, "rev-vdW-DF2": 0.71, "RPBE": 0.98, "ωB97M-V": 0.85}, "agreement": "The slab's 4 methods with dispersion span 0.14 eV, or 19% of r²SCAN+rVV10's value.", "zero_point_term_to_add_eV": {"r²SCAN+rVV10": -0.15}}, {"quantity": "adsorption energy", "definition": "The energy of the adsorbed complex less that of the reactants apart. It's negative where the gas binds, before it reacts. Only places near the reacting sites were searched.", "eV": {"r²SCAN+rVV10": -0.4, "CCSD(T) on a cluster": -0.37, "HSE06-D3(BJ)": -0.32, "rev-vdW-DF2": -0.3, "RPBE": 0.3, "ωB97M-V": -0.38}, "agreement": "The slab's 4 methods with dispersion agree on the sign, and span 0.10 eV, or 25% of r²SCAN+rVV10's value. RPBE, without dispersion, has the opposite sign to r²SCAN+rVV10.", "zero_point_term_to_add_eV": {"r²SCAN+rVV10": 0.13}}, {"quantity": "reaction energy", "definition": "The energy of the products apart less that of the reactants apart. It's negative where the step releases energy. The surface after was relaxed from this path's end, and may not be in its lowest form.", "eV": {"r²SCAN+rVV10": 0.16, "CCSD(T) on a cluster": 0.21, "HSE06-D3(BJ)": 0.14, "rev-vdW-DF2": 0.14, "RPBE": -0.26, "ωB97M-V": 0.15}, "agreement": "The slab's 4 methods with dispersion agree on the sign, and span 0.02 eV, or 12% of r²SCAN+rVV10's value. RPBE, without dispersion, has the opposite sign to r²SCAN+rVV10.", "zero_point_term_to_add_eV": {"r²SCAN+rVV10": 0.02}}, {"quantity": "reaction energy to the lowest product found", "definition": "The same equation's energy, to the lowest product of a separate search over sites and conformers, which a learned potential proposed and DFT relaxed. No path to that product was calculated. This case's series take this value. Its route or site, before it relaxed: at the grafted Zr, with the molecule's proton passed on by an NH bonded to two Si. In it N99 is bonded to H189, Si85 and Si72; Zr159 is bonded to N188, N151, N171, C160, C161, C162, C164 and C163; N188 is bonded to H191, H190 and Zr159; H189 is bonded to N99.", "eV": {"r²SCAN+rVV10": -0.07, "HSE06-D3(BJ)": -0.1, "rev-vdW-DF2": -0.1, "RPBE": -0.53, "ωB97M-V": -0.07}, "agreement": "The slab's 4 methods with dispersion agree on the sign, and span 0.03 eV. RPBE, without dispersion, has the same sign as r²SCAN+rVV10."}, {"quantity": "reaction energy before anything leaves", "definition": "The energy of the path's end less that of the reactants apart.", "eV": {"r²SCAN+rVV10": 0.0, "CCSD(T) on a cluster": 0.01, "HSE06-D3(BJ)": 0.1, "rev-vdW-DF2": 0.1, "RPBE": 0.62, "ωB97M-V": -0.02}, "agreement": "The slab's 4 methods with dispersion lie on both sides of zero, and span 0.12 eV.", "zero_point_term_to_add_eV": {"r²SCAN+rVV10": 0.12}}, {"quantity": "desorption energy of what leaves", "definition": "The energy of the products apart less that of the path's end. It includes the surface's relaxation afterwards, and no barrier to it was searched for.", "eV": {"r²SCAN+rVV10": 0.16, "CCSD(T) on a cluster": 0.2, "HSE06-D3(BJ)": 0.04, "rev-vdW-DF2": 0.04, "RPBE": -0.88, "ωB97M-V": 0.17}, "agreement": "The slab's 4 methods with dispersion agree on the sign, and span 0.13 eV, or 81% of r²SCAN+rVV10's value. RPBE, without dispersion, has the opposite sign to r²SCAN+rVV10.", "zero_point_term_to_add_eV": {"r²SCAN+rVV10": -0.1}}], "rate_constants": {"about": "log₁₀ of rates in s⁻¹ over one saddle at one site, by harmonic transition-state theory. Each takes its method's energies, and r²SCAN+rVV10's quantum vibrations of the atoms that the zero-point terms cover, with those under 50 cm⁻¹ raised to that. The spread is that of the methods with dispersion. It isn't the whole error, since tunnelling, other paths, anharmonic motion and the other atoms' entropy are left out. None is given where a barrier is too low for the theory, or from a molecule that the method binds by under 3kT. They haven't been checked against measurements, and aren't rates of growth or etching.", "tables": [{"of": "From the gas over the saddle. It's for a free site and an ideal gas at 1 Torr, and holds while adsorbed molecules mostly desorb again. None is given where they would mostly fill the site.", "rates": [{"celsius": 100, "log10_per_second": {"r²SCAN+rVV10": -2.1, "CCSD(T) on a cluster": -3.8, "HSE06-D3(BJ)": -3.6, "rev-vdW-DF2": -3.1, "RPBE": -10.7, "ωB97M-V": -3.7}, "spread_in_decades": 1.7}, {"celsius": 200, "log10_per_second": {"r²SCAN+rVV10": -1.2, "CCSD(T) on a cluster": -2.5, "HSE06-D3(BJ)": -2.4, "rev-vdW-DF2": -2.0, "RPBE": -8.0, "ωB97M-V": -2.5}, "spread_in_decades": 1.3}, {"celsius": 300, "log10_per_second": {"r²SCAN+rVV10": -0.6, "CCSD(T) on a cluster": -1.7, "HSE06-D3(BJ)": -1.6, "rev-vdW-DF2": -1.3, "RPBE": -6.2, "ωB97M-V": -1.7}, "spread_in_decades": 1.1}, {"celsius": 400, "log10_per_second": {"r²SCAN+rVV10": -0.2, "CCSD(T) on a cluster": -1.1, "HSE06-D3(BJ)": -1.0, "rev-vdW-DF2": -0.7, "RPBE": -5.0, "ωB97M-V": -1.1}, "spread_in_decades": 0.9}]}, {"of": "From the adsorbed complex over the saddle. The molecule can desorb instead, so this doesn't rank gases by how readily they react.", "rates": [{"celsius": 100, "log10_per_second": {"r²SCAN+rVV10": 5.0, "CCSD(T) on a cluster": 3.8, "HSE06-D3(BJ)": 4.6, "rev-vdW-DF2": 5.4, "RPBE": null, "ωB97M-V": 3.7}, "spread_in_decades": 1.7}, {"celsius": 200, "log10_per_second": {"r²SCAN+rVV10": 6.8, "CCSD(T) on a cluster": 5.8, "HSE06-D3(BJ)": 6.5, "rev-vdW-DF2": 7.1, "RPBE": null, "ωB97M-V": 5.7}, "spread_in_decades": 1.4}, {"celsius": 300, "log10_per_second": {"r²SCAN+rVV10": 7.9, "CCSD(T) on a cluster": 7.2, "HSE06-D3(BJ)": 7.7, "rev-vdW-DF2": 8.2, "RPBE": null, "ωB97M-V": 7.1}, "spread_in_decades": 1.1}, {"celsius": 400, "log10_per_second": {"r²SCAN+rVV10": 8.8, "CCSD(T) on a cluster": 8.1, "HSE06-D3(BJ)": 8.5, "rev-vdW-DF2": null, "RPBE": null, "ωB97M-V": 8.0}}]}, {"of": "Backwards from the path's end over the saddle. The molecule can desorb instead, so this doesn't rank gases by how readily they react.", "rates": [{"celsius": 100, "log10_per_second": {"r²SCAN+rVV10": null, "CCSD(T) on a cluster": 8.3, "HSE06-D3(BJ)": null, "rev-vdW-DF2": null, "RPBE": null, "ωB97M-V": null}}]}]}, "states": {"about": "All of these are r²SCAN+rVV10's, unless a key names another method. An atom's number is its place in the cell, and a bonded neighbour is any atom within about 1.3 times the sum of the covalent radii, which at a saddle can be a mere contact. Energies count from the surface before the step, with any arriving gas far away. An imaginary wavenumber is from DFT's curvature along a direction that the optimiser's model gave, so its size is a lower limit. Stiff vibrations are the harmonic ones above 1300 cm⁻¹, of the atoms around the reacting bonds alone. A slab's gap and edges are those of the whole thin slab at its k-points, surface states and underside included, so they aren't the material's own. Where a molecule has no bound empty level, its LUMO is a state of its box. The dipole is the whole cell's, and is positive where its positive end is on top.", "in_order": [{"state": "the surface before the step", "is": "a minimum", "lengths_Å": {"Zr159–N171": 2.04}, "bonded_neighbours_Å": {"Zr159": "N171 2.04, N180 2.10, N151 2.11, C163 2.51, C164 2.53, C162 2.54, C160 2.57, C161 2.57, C170 2.77", "N171": "C172 1.44, C170 1.45, Zr159 2.04"}, "bader_charges_e": {"Zr159": 2.32, "N171": -1.24}, "gap_eV": {"r²SCAN+rVV10": 3.58, "HSE06-D3(BJ)": 4.15}, "band_edges_from_the_vacuum_eV": {"r²SCAN+rVV10": {"highest_filled": -4.35, "lowest_empty": -0.77}, "HSE06-D3(BJ)": {"highest_filled": -4.94, "lowest_empty": -0.78}}, "dipole_e_Å": 0.68}, {"state": "the arriving gas", "is": "a molecule of NH₃", "lengths_Å": {"N188–H189": 1.01}, "stiff_vibrations_per_cm": [1669, 1671, 3472, 3592, 3593], "bonded_neighbours_Å": {"N188": "H190 1.01, H189 1.01, H191 1.01", "H189": "N188 1.01"}, "bader_charges_e": {"N188": -1.05, "H189": 0.35}, "homo_lumo_gap_eV": {"r²SCAN+rVV10": 6.23, "HSE06-D3(BJ)": 6.76}}, {"state": "the adsorbed complex", "is": "a minimum off the path, the lowest that was found with the gas whole, which may lie at another site", "energy_eV": -0.4, "lengths_Å": {"N188–H189": 1.02, "N188–Zr159": 2.53, "H189–N143": 2.04}, "bonded_neighbours_Å": {"N143": "H147 1.01, H149 1.02, Si89 1.74", "Zr159": "N180 2.10, N151 2.12, N171 2.13, N188 2.53, C164 2.57, C160 2.59, C163 2.60, C161 2.65, C162 2.66", "N188": "H190 1.02, H191 1.02, H189 1.02, Zr159 2.53", "H189": "N188 1.02"}, "bader_charges_e": {"N143": -1.55, "Zr159": 2.38, "N188": -1.15, "H189": 0.42, "sum over the atoms from the gas": 0.01}, "gap_eV": {"r²SCAN+rVV10": 3.44, "HSE06-D3(BJ)": 4.11}, "dipole_e_Å": 0.49}, {"state": "the path's start", "is": "a minimum", "energy_eV": -0.34, "lengths_Å": {"H189–N171": 2.65, "Zr159–N188": 2.52, "N188–H189": 1.01, "Zr159–N171": 2.11}}, {"state": "the saddle", "is": "a saddle", "energy_eV": 0.34, "lengths_Å": {"H189–N171": 1.28, "Zr159–N188": 2.35, "N188–H189": 1.3, "Zr159–N171": 2.36}, "angles_deg": {"N188–H189–N171": 142, "Zr159–N171–H189": 74, "H189–N188–Zr159": 74, "N171–Zr159–N188": 62}, "imaginary_wavenumber_per_cm": 1172, "bonded_neighbours_Å": {"Zr159": "N151 2.10, N180 2.10, N188 2.35, N171 2.36, H189 2.36, C163 2.53, C164 2.53, C162 2.55, C160 2.57, C161 2.59", "N171": "H189 1.28, C172 1.45, C170 1.46, Zr159 2.36", "N188": "H191 1.01, H190 1.02, H189 1.30, Zr159 2.35", "H189": "N171 1.28, N188 1.30, Zr159 2.36"}, "bader_charges_e": {"Zr159": 2.36, "N171": -1.2, "N188": -1.29, "H189": 0.49}, "gap_eV": {"r²SCAN+rVV10": 3.29, "HSE06-D3(BJ)": 4.1}, "dipole_e_Å": 0.67}, {"state": "the path's end", "is": "a minimum", "energy_eV": 0.0, "lengths_Å": {"H189–N171": 1.02, "Zr159–N188": 2.18, "N188–H189": 2.1, "Zr159–N171": 2.53}, "bonded_neighbours_Å": {"Zr159": "N151 2.10, N180 2.12, N188 2.18, N171 2.53, C163 2.52, C164 2.53, C162 2.56, C160 2.58, C161 2.60", "N171": "H189 1.02, C172 1.46, C170 1.47, Zr159 2.53", "N188": "H191 1.02, H190 1.02, Zr159 2.18", "H189": "N171 1.02"}, "bader_charges_e": {"Zr159": 2.37, "N171": -1.1, "N188": -1.32, "H189": 0.41}, "gap_eV": {"r²SCAN+rVV10": 3.35, "HSE06-D3(BJ)": 3.95}, "dipole_e_Å": 0.95, "other_bonds_since_the_reactants": "Zr159–C170 parted"}, {"state": "the surface after the step", "is": "a minimum", "lengths_Å": {"Zr159–N188": 2.07}, "stiff_vibrations_per_cm": [1543, 3506, 3620], "bonded_neighbours_Å": {"Zr159": "N180 2.07, N188 2.07, N151 2.08, C164 2.51, C163 2.51, C162 2.56, C160 2.57, C161 2.61, C179 2.81", "N188": "H191 1.01, H190 1.01, Zr159 2.07"}, "bader_charges_e": {"Zr159": 2.35, "N188": -1.32}, "gap_eV": {"r²SCAN+rVV10": 3.51, "HSE06-D3(BJ)": 4.1}, "band_edges_from_the_vacuum_eV": {"r²SCAN+rVV10": {"highest_filled": -4.3, "lowest_empty": -0.79}, "HSE06-D3(BJ)": {"highest_filled": -4.88, "lowest_empty": -0.78}}, "dipole_e_Å": 0.72}, {"state": "the leaving gas", "is": "a molecule of C₂H₇N", "lengths_Å": {"H189–N171": 1.01}, "bonded_neighbours_Å": {"N171": "H189 1.01, C172 1.45, C170 1.45", "H189": "N171 1.01"}, "bader_charges_e": {"N171": -1.03, "H189": 0.34}, "homo_lumo_gap_eV": {"r²SCAN+rVV10": 5.15, "HSE06-D3(BJ)": 5.61}}]}, "structures": {"about": "Positions in Å of the reacting groups and the atoms that hold them, with the vacuum along +z. The slab is periodic in its plane, so two bonded atoms may be printed a cell apart. The minima and saddles are r²SCAN+rVV10's.", "the path's start": "Zr159 0.38 5.05 16.68; C170 -0.19 7.98 17.48; N171 0.11 6.67 18.00; C172 0.42 6.76 19.41; H173 -1.12 8.41 17.90; H174 0.62 8.70 17.70; H175 -0.30 7.97 16.39; H176 -0.43 7.18 19.99; H177 1.28 7.42 19.60; H178 0.65 5.78 19.83; N188 -1.96 5.90 16.25; H189 -2.33 6.04 17.18; H190 -1.99 6.81 15.78; H191 -2.62 5.32 15.74", "the saddle": "Zr159 0.27 4.98 16.61; C170 -0.08 8.14 17.53; N171 -0.23 6.78 18.05; C172 0.07 6.76 19.47; H173 -0.81 8.82 18.00; H174 0.92 8.55 17.70; H175 -0.27 8.15 16.45; H176 -0.47 7.55 20.00; H177 1.14 6.91 19.66; H178 -0.21 5.80 19.91; N188 -1.87 5.94 16.46; H189 -1.35 6.43 17.54; H190 -2.01 6.64 15.74; H191 -2.68 5.33 16.43", "the path's end": "Zr159 0.15 4.99 16.62; C170 -0.20 8.22 17.86; N171 -0.19 6.83 18.33; C172 0.45 6.74 19.65; H173 -0.79 8.86 18.53; H174 0.82 8.60 17.83; H175 -0.62 8.27 16.86; H176 0.04 7.48 20.35; H177 1.52 6.90 19.55; H178 0.29 5.74 20.07; N188 -1.82 5.91 16.47; H189 -1.16 6.53 18.36; H190 -1.88 6.78 15.95; H191 -2.52 5.31 16.03"}, "run_times": ["search for the lowest product with the learned potential PET-MAD and D3(BJ), 2 runs (191 to 197 atoms): 1,067 to 1,132 s each on 16 vCPUs (AMD EPYC).", "first guesses at the step's saddles with the learned potential PET-MAD and D3(BJ), 2 runs (191 to 197 atoms): 651 to 1,277 s each on 16 vCPUs (AMD EPYC, Intel Xeon).", "relaxations with a learned potential, and not DFT, 3 runs (181 to 191 atoms): 48 to 83 s each on one shared H100.", "checks of the proposed structures with the learned potential PET-MAD and D3(BJ), 3 runs (191 to 197 atoms): 93 to 726 s each on 8 vCPUs (AMD EPYC, Intel Xeon).", "r²SCAN+rVV10 relaxation in our DFT code, with the learned potential PET-MAD choosing the steps, 16 runs (159 to 191 atoms): 34 to 146 s each on 16 vCPUs (AMD EPYC, Intel Xeon).", "r²SCAN+rVV10 single point in our DFT code, with a search for lower electronic states, 19 runs (159 to 191 atoms): 48 to 142 s each on 16 vCPUs (AMD EPYC).", "r²SCAN+rVV10 relaxation of a molecule in our DFT code, with the learned potential PET-MAD choosing the steps (38 atoms): 77 s on 16 vCPUs (AMD EPYC).", "r²SCAN+rVV10 single point of a molecule in our DFT code, with a search for lower electronic states (38 atoms): 36 s on 16 vCPUs (AMD EPYC).", "search for the step's paths with the learned potential PET-MAD and D3(BJ) (191 atoms): 8,304 s on 16 vCPUs (AMD EPYC).", "searches for saddles and their ends with a learned potential, and not DFT, 3 runs (191 atoms): 18 to 445 s each on one shared H100.", "turning groups about their bonds, with no energies: 3 s on 4 vCPUs (AMD EPYC).", "r²SCAN+rVV10 relaxation of a molecule in our DFT code, with the learned potential PET-MAD choosing the steps, 3 runs (4 to 10 atoms): 14 to 31 s each on 8 vCPUs (AMD EPYC).", "r²SCAN+rVV10 single point of a molecule in our DFT code, with a search for lower electronic states, 3 runs (4 to 10 atoms): 14 to 31 s each on 8 vCPUs (AMD EPYC).", "r²SCAN+rVV10 search for saddles and their ends in our DFT code, with the learned potential PET-MAD choosing the steps (191 atoms): 1,559 s on 16 vCPUs (AMD EPYC).", "rev-vdW-DF2 single point in our DFT code, with a search for lower electronic states, 2 runs (181 to 187 atoms): 70 to 77 s each on 16 vCPUs (AMD EPYC).", "RPBE single point in our DFT code, with a search for lower electronic states, 2 runs (181 to 187 atoms): 44 to 51 s each on 16 vCPUs (AMD EPYC, Intel Xeon).", "HSE06-D3(BJ) single point in our DFT code, with a search for lower electronic states, 2 runs (181 to 187 atoms): 13 to 19 s each on one H200.", "ωB97M-V single point in our DFT code, with a search for lower electronic states, 2 runs (181 to 187 atoms): 24 to 26 s each on one H200.", "rev-vdW-DF2 single point of a molecule in our DFT code, with a search for lower electronic states, 2 runs (4 to 10 atoms): 11 to 20 s each on 8 vCPUs (AMD EPYC).", "RPBE single point of a molecule in our DFT code, with a search for lower electronic states, 2 runs (4 to 10 atoms): 7 to 14 s each on 8 vCPUs (AMD EPYC).", "HSE06-D3(BJ) single point of a molecule in our DFT code, with a search for lower electronic states, 2 runs (4 to 10 atoms): 15 to 29 s each on 8 vCPUs (AMD EPYC).", "ωB97M-V single point of a molecule in our DFT code, with a search for lower electronic states, 2 runs (4 to 10 atoms): 38 to 60 s each on 8 vCPUs (AMD EPYC).", "rev-vdW-DF2 single points on 4 structures in our DFT code, with a search for lower electronic states (191 atoms): 266 s on 16 vCPUs (AMD EPYC).", "RPBE single points on 4 structures in our DFT code, with a search for lower electronic states (191 atoms): 171 s on 16 vCPUs (Intel Xeon).", "HSE06-D3(BJ) single points on 4 structures in our DFT code, with a search for lower electronic states (191 atoms): 62 s on one H200.", "ωB97M-V single points on 4 structures in our DFT code, with a search for lower electronic states (191 atoms): 112 s on one H200.", "r²SCAN+rVV10 force constants by finite differences in our DFT code, 5 runs (181 to 191 atoms): 251 to 1,348 s each on 16 vCPUs (AMD EPYC, Intel Xeon).", "r²SCAN+rVV10 force constants by finite differences in our DFT code, 2 runs (4 to 10 atoms): 47 to 270 s each on 8 vCPUs (AMD EPYC, Intel Xeon).", "single points of a molecule or a capped cluster in HSE06-D3(BJ), ωB97M-V, r²SCAN+rVV10, in a triple-zeta basis, in our DFT code, 7 runs (4 to 33 atoms): 4 to 68 s each on 8 vCPUs (AMD EPYC, Intel Xeon).", "CCSD(T) of a molecule or a capped cluster in a triple-zeta basis, with MP2 in a quadruple-zeta one, in our DFT code, 5 runs (23 to 33 atoms): 103 to 499 s each on 32 vCPUs (AMD EPYC, Intel Xeon).", "CCSD(T) of a molecule or a capped cluster in a triple-zeta basis, with MP2 in a quadruple-zeta one, in our DFT code, 2 runs (4 to 10 atoms): 5 to 17 s each on 8 vCPUs (AMD EPYC, Intel Xeon)."]}